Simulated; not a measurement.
{"series": "HfO2 with 2 La on cation sites and 1 anion vacancy, in a cell of 32 formula units, as a (111) film", "what_changes": "the strain", "about": "These values are gathered from the members' own records, and the series may have further members that aren't given here. A pair of members is compared in the methods that have both. The methods disagree on it if two put it in opposite orders, each by more than any stated margin, and it's otherwise too close to tell if one is within that margin. Signs are counted likewise. A percentage is null where the mean size is within the margin. Agreement between methods doesn't show that they're right.", "quantities": [{"quantity": "the monoclinic (P2₁/c) phase's energy over that of the polar phase in the film's named orientation, in meV per formula unit"}, {"quantity": "the tetragonal (P4₂/nmc) phase's energy over that of the polar phase in the film's named orientation, in meV per formula unit"}, {"quantity": "the best-oriented polar phase's energy over that of the polar phase in the film's named orientation, in meV per formula unit"}, {"quantity": "the polar phase's gap, in eV", "methods_and_checks": ["DFT, from structures that the learned potential PET-MAD proposed. Each semilocal functional has its own relaxations, and any other method is a single point on those of r²SCAN+rVV10. A film is a bulk cell, strained from its own composition's stress-free polar phase. The gap counts a defect's level. The nearest checks against measurements follow. The HSE06 gap, against a film of Hf0.5Zr0.5O2: 6% too high on 1 value (mark 10%). This met our marks."], "agreement": {"margin": 0.03, "all methods": {"on_each_pair's_order": {"agree": 9, "disagree": 2, "too_close_to_tell": 10}}, "PBEsol against r²SCAN+rVV10": {"on_each_pair's_order": {"agree": 12, "disagree": 0, "too_close_to_tell": 9}, "mean_difference": -0.471, "mean_absolute_difference_as_percent_of_the_mean_size": 11.7}, "LDA against r²SCAN+rVV10": {"on_each_pair's_order": {"agree": 12, "disagree": 0, "too_close_to_tell": 9}, "mean_difference": -0.503, "mean_absolute_difference_as_percent_of_the_mean_size": 12.5}, "HSE06 against r²SCAN+rVV10": {"on_each_pair's_order": {"agree": 13, "disagree": 0, "too_close_to_tell": 8}, "mean_difference": 1.08, "mean_absolute_difference_as_percent_of_the_mean_size": 26.8}, "r²SCAN against r²SCAN+rVV10": {"on_each_pair's_order": {"agree": 4, "disagree": 0, "too_close_to_tell": 11}, "mean_difference": 0.0817, "mean_absolute_difference_as_percent_of_the_mean_size": 2.0}}}, {"quantity": "the barrier to uniform reversal by the tetragonal structure, in meV per formula unit"}, {"quantity": "the barrier to uniform reversal across the cation planes, in meV per formula unit"}, {"quantity": "the barrier on the lowest free path found, in meV per formula unit"}, {"quantity": "the polarisation that reverses by the tetragonal structure, in μC/cm²", "methods_and_checks": ["DFT, from structures that the learned potential PET-MAD proposed. Each semilocal functional has its own relaxations, and any other method is a single point on those of r²SCAN+rVV10. A film is a bulk cell, strained from its own composition's stress-free polar phase. The nearest checks against measurements follow, for r²SCAN+rVV10. The polarisation by the tetragonal route, against spontaneous ones inferred from Y-doped HfO2 films: 12% off on 3 values (mark 20%). This met our marks. That polarisation, against √3 times the remanent one of (111) HfO2 films with Ce, Y or Zr: 2.1 times as large on 5 values (mark 20%); the changes are 46% off; 2 of 2 go the right way. This missed our marks. A remanent value counts only the part of a film that is polar and switches."], "agreement": {"margin": 0.3, "all methods": {"on_each_pair's_order": {"agree": 14, "disagree": 0, "too_close_to_tell": 1}}, "PBEsol against r²SCAN+rVV10": {"on_each_pair's_order": {"agree": 14, "disagree": 0, "too_close_to_tell": 1}, "mean_difference": 0.15}, "LDA against r²SCAN+rVV10": {"on_each_pair's_order": {"agree": 14, "disagree": 0, "too_close_to_tell": 1}, "mean_difference": 2.7, "mean_absolute_difference_as_percent_of_the_mean_size": 6.0}, "r²SCAN against r²SCAN+rVV10": {"on_each_pair's_order": {"agree": 9, "disagree": 0, "too_close_to_tell": 1}, "mean_difference": -2.18, "mean_absolute_difference_as_percent_of_the_mean_size": 4.6}}}, {"quantity": "the polarisation that reverses across the cation planes, in μC/cm²", "methods_and_checks": ["DFT, from structures that the learned potential PET-MAD proposed. Each semilocal functional has its own relaxations, and any other method is a single point on those of r²SCAN+rVV10. A film is a bulk cell, strained from its own composition's stress-free polar phase. The nearest checks against measurements follow, for r²SCAN+rVV10. The polarisation by the tetragonal route, against spontaneous ones inferred from Y-doped HfO2 films: 12% off on 3 values (mark 20%). This met our marks. That polarisation, against √3 times the remanent one of (111) HfO2 films with Ce, Y or Zr: 2.1 times as large on 5 values (mark 20%); the changes are 46% off; 2 of 2 go the right way. This missed our marks. A remanent value counts only the part of a film that is polar and switches."], "agreement": {"margin": 0.3, "all methods": {"on_each_pair's_order": {"agree": 20, "disagree": 0, "too_close_to_tell": 1}}, "PBEsol against r²SCAN+rVV10": {"on_each_pair's_order": {"agree": 21, "disagree": 0}, "mean_difference": 0.386, "mean_absolute_difference_as_percent_of_the_mean_size": 0.6}, "LDA against r²SCAN+rVV10": {"on_each_pair's_order": {"agree": 21, "disagree": 0}, "mean_difference": -0.257, "mean_absolute_difference_as_percent_of_the_mean_size": 0.7}, "r²SCAN against r²SCAN+rVV10": {"on_each_pair's_order": {"agree": 14, "disagree": 0, "too_close_to_tell": 1}, "mean_difference": 1.83, "mean_absolute_difference_as_percent_of_the_mean_size": 2.8}}}]}